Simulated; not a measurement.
{"formula": "NbWSeS3", "space_group": "Pm", "property": "plasma frequency and Fermi velocity", "method": {"name": "r²SCAN+rVV10", "program": "The DFT code and BoltzTraP2 26.3.1", "known_error": "In our tests on 28 metals, its plasma frequencies missed the measured ones by 13% in the median and were mostly too high, most of all in the magnets Fe and FeSn, at 1.7 and 2.6 times the measured."}, "notes": ["BoltzTraP2 interpolated the bands from 1276 irreducible k-points. The sums over the Fermi surface are at 300 K, without spin–orbit coupling. The plasma frequency is Drude's, unscreened. All electrons are taken to have one mean free path λ, which isn't calculated. Correlations that make electrons heavier are left out."], "values": {"plasma_frequency_eV": 2.09, "rms_fermi_velocity_1e5_m_per_s": 2.95, "resistivity_times_mean_free_path_1e-16_ohm_m2": 34.1, "lowest_plasma_frequency_eV": 0.4, "highest_plasma_frequency_eV": 3.01, "resistivity_times_mean_free_path_along_best_axis_1e-16_ohm_m2": 16.8, "resistivity_times_mean_free_path_along_worst_axis_1e-16_ohm_m2": 763}, "structure": {"cell": {"a": 5.713, "b": 3.295, "c": 6.476, "beta": 107.09}, "sites": [["Nb", "1a", 0, 0, 0], ["W", "1b", 0.4811, 0.5, 0.0006], ["Se", "1a", 0.7424, 0, 0.271], ["S", "1a", 0.5718, 0, 0.7607], ["S", "1b", 0.0772, 0.5, 0.747], ["S", "1b", 0.2454, 0.5, 0.2525]], "relaxed_in": "r²SCAN+rVV10", "starting_structure": "a calculated one, made by putting other elements into a structure from the Materials Project or the Crystallography Open Database and relaxing it with the learned potential PET-OMat"}, "ground_state": {"method": "r²SCAN+rVV10", "program": "dft", "energy_above_hull_meV_per_atom": 27, "magnetic_order": "none"}, "notes_on_the_results": {"notes": ["The plasma frequency is 3.01 eV along a, 1.97 along b and 0.40 normal to the ab plane, with a root mean square of 2.09. On their own k-mesh, these sums have 0.37 states per eV and atom at the Fermi level.", "The resistivity times λ is 16.8 × 10⁻¹⁶ Ω m² along a, 36.9 along b and 763 normal to the ab plane, with a harmonic mean of 34.1."]}, "run_times": {"this_property": ["r²SCAN+rVV10 single point with band energies, 5 runs (6 atoms, 384 k-points): from 12 s (bands at 172 k-points) to 18 s (bands at 1,276 k-points) on 16 vCPUs (AMD EPYC), summing to 72 s.", "BoltzTraP2, band interpolation and Boltzmann transport, 3 runs (6 atoms, 3 bands): from 4 s (172 irreducible k-points) to 8 s (1,276 irreducible k-points) on 4 vCPUs (Intel Xeon), summing to 16 s.", "Together these used 20 vCPU-minutes."]}}